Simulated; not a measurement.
{"formula": "AuSn5", "space_group": "Cmmm", "property": "plasma frequency and Fermi velocity", "method": {"name": "r²SCAN", "program": "The DFT code and BoltzTraP2 26.3.1", "known_error": "In our tests on 28 metals, its plasma frequencies missed the measured ones by 13% in the median and were mostly too high, most of all in the magnets Fe and FeSn, at 1.7 and 2.6 times the measured."}, "notes": ["BoltzTraP2 interpolated the bands from 4188 irreducible k-points. The sums over the Fermi surface are at 300 K, without spin–orbit coupling. The plasma frequency is Drude's, unscreened. All electrons are taken to have one mean free path λ, which isn't calculated. Correlations that make electrons heavier are left out.", "The remaining notes are on the crystal's structure and ground state.", "r²SCAN puts grey tin, the reference for Sn, about 0.1 eV per atom too far below white tin, the metal (against the real difference in Mehl et al., arXiv:2010.07168). So a metal's formation energy can be about 0.1 eV too high for each Sn atom, as our fit to measured intermetallics also finds, with a wide scatter. That changes its energy above the hull only where elemental Sn is a competing phase."], "caution": "The crystal's structure or ground state is in some doubt; see the notes after the results.", "values": {"plasma_frequency_eV": 8.22, "rms_fermi_velocity_1e5_m_per_s": 11.8, "resistivity_times_mean_free_path_1e-16_ohm_m2": 9.04, "lowest_plasma_frequency_eV": 6.99, "highest_plasma_frequency_eV": 9.2, "resistivity_times_mean_free_path_along_best_axis_1e-16_ohm_m2": 7.36, "resistivity_times_mean_free_path_along_worst_axis_1e-16_ohm_m2": 11.8}, "structure": {"cell": {"a": 4.821, "b": 16.087, "c": 3.979}, "sites": [["Au", "2a", 0, 0, 0], ["Sn", "2c", 0.5, 0, 0.5], ["Sn", "4i", 0, 0.3154, 0], ["Sn", "4j", 0, 0.1353, 0.5]], "relaxed_in": "r²SCAN", "starting_structure": "a calculated one from the Alexandria database"}, "ground_state": {"method": "r²SCAN", "program": "dft", "energy_above_hull_meV_per_atom": 229, "magnetic_order": "none"}, "notes_on_the_results": {"notes": ["The plasma frequency is 9.20 eV along a, 8.33 along c and 6.99 along b, with a root mean square of 8.22. On their own k-mesh, these sums have 0.48 states per eV and atom at the Fermi level.", "The resistivity times λ is 7.36 × 10⁻¹⁶ Ω m² along a, 8.99 along c and 11.8 along b, with a harmonic mean of 9.04.", "The remaining notes are on the crystal's structure and ground state.", "Started from a learned potential's guess instead, DFT relaxes the crystal into another form, with space group Cmmm and 25.46 Å³ per atom, which is 7 meV per atom lower, and which the energy above the hull doesn't count."]}, "run_times": {"this_property": ["r²SCAN single point with band energies (6 atoms, 270 k-points, bands at 88 k-points): 19 s on 4 vCPUs (Intel Xeon).", "r²SCAN single point with band energies, 9 runs (6 atoms, 270 k-points): from 8 s (bands at 566 k-points) to 29 s (bands at 1,519 k-points) on 16 vCPUs, summing to 2.2 min.", "BoltzTraP2, band interpolation and Boltzmann transport, 4 runs (6 atoms, 7 bands): from 16 s (566 irreducible k-points) to 23 s (1,519 irreducible k-points) on 4 vCPUs (AMD EPYC), summing to 77 s.", "BoltzTraP2, band interpolation and Boltzmann transport (6 atoms, 7 bands, 4,188 irreducible k-points): 83 s on 32 vCPUs (AMD EPYC).", "Together these used 86 vCPU-minutes."]}}